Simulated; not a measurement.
{"formula": "KH4F5", "space_group": "I4_1/a", "property": "point defect", "of": {"defect": "interstitial Li"}, "method": {"name": "r²SCAN supercell at one k-point, searched from several starting structures in PBEsol, corrected for its size, and set against HSE06's band edges", "program": "VASP 6.6.1, with our DFT code for the band edges and the permittivity, and pydefect 0.10.1 for the correction"}, "notes": ["Charges from +1 to −1 were calculated, in a supercell of 100 atoms whose images lie 11.7 Å apart. There, at one mean-value k-point, away from Γ, VASP relaxed six defect structures with PBEsol, and then, with r²SCAN, the best at each charge that the defect held. A relaxation stops, often at its first step in the second functional, once it is predicted to gain under 4 meV more in the first or 8 meV in the second, and that gain is counted. One that runs out of steps may have up to 50 meV left. The size correction (after Kumagai and Oba) uses a static permittivity of 3.5 to 3.9 by axis.", "Only its likeliest places were calculated, so a lower one may have been missed. Only the nearest neighbours are listed, so longer bonds may be left out. HSE06 often makes so wide a gap too narrow, by a few tenths of an eV or, in the widest, by over 2 eV, so levels may lie further from one edge or both than is given, and one just inside the true gap may be missed. The edges' error also passes into the formation energies of charged states, and of those with a shallow or localised carrier.", "The remaining notes are on the crystal's structure and ground state.", "The gap of a halide in r²SCAN is typically 25 to 35% too narrow, by our tests."], "caution": "Some of these results are doubtful; see the notes after them.", "structure": {"origin_choice": 2, "cell": {"a": 6.215, "c": 12.791}, "sites": [["K", "4a", 0, 0.25, 0.125], ["H", "16f", 0.1218, 0.0961, 0.6885], ["F", "4b", 0, 0.25, 0.625], ["F", "16f", 0.2045, 0.4927, 0.2714]], "relaxed_in": "r²SCAN", "starting_structure": "a measured one from the Crystallography Open Database"}, "values": {"host_band_gap_eV": 9.95, "stable_charges": [1, 0], "further_charges_may_be_stable": true, "transition_levels": [{"charges": "+1/0", "above_valence_band_eV": null, "below_conduction_band_eV": null}], "formation_energy_with_fermi_level_at_valence_band_top_eV": {"+1": -4.03, "0": null}, "formation_energy_with_fermi_level_in_mid_gap_eV": 0.95, "growth_for_these_energies": {"favours_the_defect": "most", "chemical_potentials_from_elements_at_0_K_eV": {"Li": -3.82}, "in_equilibrium_with": ["H₂ gas at 1000 K and 1 bar", "solid KH₃F₄ from the Materials Project", "solid LiHF₂ from the Materials Project"]}}, "ground_state": {"method": "r²SCAN", "program": "our DFT code", "energy_above_hull_meV_per_atom": 0, "magnetic_order": "none"}, "notes_on_the_results": {"notes": ["Aligned by the mean electrostatic potential, HSE06's valence-band top lies 1.17 eV below r²SCAN's, and its conduction-band bottom 0.29 eV above r²SCAN's, whose gap is 8.48 eV with the supercell's settings. Unless it is said below, a deep level stays put while those edges move, so its depth changes by that edge's shift.", "The level (+1/0) isn't settled: at a charge of 0, no state was found that holds its electron, but with a calculated band mass of 0.64 free-electron masses that would be bound too tightly for a hydrogen-like model. It isn't known whether the defect can turn negative.", "At a charge of +1, it has 6 F at 1.99 to 2.42 Å and 4 H at 2.35 to 2.42 Å, and 2 F atoms have moved 0.6 to 0.8 Å towards it.", "From its element at 0 K, whatever else that would form, it costs 3.82 eV less.", "These further numbers aren't settled. With a calculated band mass of 0.64 free-electron masses, a hydrogen-like model would bind the electron at a charge of 0 by roughly 0.61 eV, though it doesn't hold for so tight an orbit.", "These numbers aren't settled, and are only for information. With the Fermi level at the valence-band top, the formation energy came out at 5.67 eV or less at a charge of 0. A bound isn't a run's energy, but that of the next charge with a weakly bound carrier added.", "F₂ and H₂ are taken as no richer than at 1000 K and 1 bar, and all else is at 0 K. With the Fermi level less than 4.03 eV above the valence-band top its energy is below zero, so it would form until it had pushed the Fermi level back.", "The remaining notes are on the crystal's structure and ground state.", "Its volume ends 8% smaller than in the measured structure from which it began, which is beyond the usual error."], "on_the_method": {"known_error": "This sort of defect wasn't checked systematically, but donors' levels deeper than 0.1 eV were 0.4 eV from measured ones on average, and anion vacancies' 0.6 eV; formation energies were 0.5 eV off for Schottky and Frenkel pairs, nearly all in halides, and a like calculation of neutral oxygen vacancies was 0.8 eV off."}}, "run_times": {"this_property": ["Our DFT code, r²SCAN single point, 2 runs (20 atoms): 7 s (36 k-points) and 15 s (144 k-points) on 4 vCPUs (AMD EPYC).", "Our DFT code, HSE06 single point with band energies (20 atoms, 3×3×3 k-mesh, bands at 1 k-point): 23 s on 16 vCPUs (AMD EPYC).", "Our DFT code, r²SCAN single point with band energies (20 atoms, 75 k-points, bands at 4 k-points): 7 s on 4 vCPUs (AMD EPYC).", "Our DFT code, r²SCAN DFPT Γ-point phonons, permittivity and Born charges with their ground state (20 atoms, 36 k-points, further k-points of its own for the field's response): 20 s on 16 vCPUs (AMD EPYC).", "pydefect, finite-size charge corrections, 6 runs: 2 to 3 s each on 4 vCPUs (AMD EPYC), summing to 14 s.", "Its runs, timed or not, include those on the perfect crystal, and any on an element, but not those behind its hull of competing phases."]}}